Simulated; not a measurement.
{"formula": "Ti5Au2C3", "space_group": "R-3m", "property": "relaxed structure and formation energy", "method": {"name": "r²SCAN", "program": "our DFT code", "known_error": "On alloys and other crystals with few anions or none in our tests, it missed measured formation enthalpies by 0.05 eV per atom and volumes by 1.5% on average. Its competing phases and elements may have used one too. Put on one zero, their energies agreed within 0.13 meV per atom in nine of ten, but about one magnetic run in fifty ended in another state."}, "notes": ["A learned potential took the relaxation's first steps, and DFT finished it. No distortion of lower symmetry was looked for, except any that an order of spins or orbitals brings, so the crystal may be unstable against one.", "The values with spin–orbit coupling rest on a further run, with no atom moved. All the others leave it out. In our tests on six compounds, our DFT code and VASP differed by 0.01 eV per atom on average in the coupling's effect on the formation energy.", "The hull is built from a list of measured and predicted phases of these elements, in the same method. Most of those were relaxed by a learned potential and then loosely by DFT, which in a few left the potential's cell as it was.", "In our tests the cohesive energies of 22 transition metals missed by 0.4 eV per atom on average, and a compound carries its elements' errors in proportion.", "The states at the Fermi level are averaged over about 0.1 eV.", "A label such as Ti1 counts that element's sites, in the structure's order.", "The formation energy is relative to ω-Ti (lower in r²SCAN than its usual form), fcc Au and graphite.", "Our list of phases has no other structure of this formula, so none was compared."], "structure": {"cell": {"a": 3.069, "c": 48.278}, "sites": [["Ti", "3a", 0, 0, 0], ["Ti", "6c", 0, 0, 0.1908], ["Ti", "6c", 0, 0, 0.2839], ["Au", "6c", 0, 0, 0.096], ["C", "3b", 0, 0, 0.5], ["C", "6c", 0, 0, 0.3602]], "relaxed_in": "r²SCAN", "before_relaxation": {"source": "a calculated one, made by putting other elements into a structure from the Materials Project or the Crystallography Open Database and relaxing it with the learned potential PET-OMat", "space_group": "R-3m", "cell": {"a": 3.076, "c": 48.496}, "sites": [["Ti", "3a", 0, 0, 0], ["Ti", "6c", 0, 0, 0.1906], ["Ti", "6c", 0, 0, 0.2841], ["Au", "6c", 0, 0, 0.096], ["C", "3b", 0, 0, 0.5], ["C", "6c", 0, 0, 0.36]]}}, "values": {"formation_energy_eV_per_atom": -0.803, "energy_above_hull_meV_per_atom": 14, "cohesive_energy_eV_per_atom": 6.11, "band_gap_eV": 0.0, "states_at_fermi_level_per_eV_per_atom": 0.69, "unenhanced_sommerfeld_coefficient_mJ_per_K2_per_mol_of_atoms": 1.62, "density_g_per_cm3": 8.47, "volume_Å3_per_atom": 13.13, "magnetic_order": "none", "formation_energy_with_spin_orbit_eV_per_atom": -0.816, "band_gap_with_spin_orbit_eV": 0.0, "states_at_fermi_level_with_spin_orbit_per_eV_per_atom": 0.68, "dimensions_of_bonding": 3, "is_polar": false, "nearest_neighbours_Å": {"Ti–C": 2.08, "Ti–Au": 2.86}, "neighbours": {"Ti1": "6 C at 2.20 Å and 12 Ti (6 at 2.97 and 6 at 3.07 Å) [TiC₆ octahedron]", "Ti2": "3 C at 2.12 Å, 3 Au at 2.86 Å and 9 Ti (3 at 2.93 and 6 at 3.07 Å)", "Ti3": "3 C at 2.08 Å, 3 Au at 2.87 Å and 9 Ti (3 at 2.97 and 6 at 3.07 Å)", "Au": "6 Ti (3 at 2.86 and 3 at 2.87 Å) and 6 Au at 3.07 Å [anticuboctahedron]", "C1": "6 Ti at 2.12 Å [CTi₆ octahedron]", "C2": "6 Ti (3 at 2.08 and 3 at 2.20 Å) [CTi₆ octahedron, angles 88 to 95°]"}, "lowest_mixture_of_other_formulas": [{"formula": "Ti2AuC", "space_group": "Cmcm", "share_of_atoms": 0.533, "formation_energy_eV_per_atom": -0.765, "structure_is_from": "OQMD"}, {"formula": "Ti6C5", "space_group": "C2/m", "share_of_atoms": 0.367, "formation_energy_eV_per_atom": -0.984, "structure_is_from": "Alexandria"}, {"formula": "TiAu2", "space_group": "Cmcm", "share_of_atoms": 0.1, "formation_energy_eV_per_atom": -0.489, "structure_is_from": "our own calculations"}], "energy_above_that_mixture_meV_per_atom": 14}, "notes_on_the_results": {"notes": ["Through its 6 C, Ti1 shares edges with 12 Ti, and corners with 6 Ti (Ti–C–Ti 175°). Through their 3 C, Ti2 and Ti3 each share edges with 3 Ti, and corners with 9 Ti (Ti–C–Ti 93 to 180°). That count leaves out Au.", "No lower state came from starting with parallel or opposed spins. The first, coarse run had moments, which died in the relaxation."]}, "run_times": {"relaxation_and_ground_state": ["The learned potential PET-MAD, first guess at the structure, which DFT may not use (10 atoms): 14 s on 4 vCPUs (Intel Xeon).", "Our DFT code, r²SCAN single point, 10 runs (10 atoms): from 9 s (289 k-points, light settings) to 23 s (289 k-points, spin-polarised, light settings) on 4 vCPUs (AMD EPYC), summing to 2.6 min.", "Our DFT code, r²SCAN single point, 2 runs (20 atoms, 200 k-points, spin-polarised, light settings): 26 s each on 16 vCPUs (AMD EPYC).", "Our DFT code, r²SCAN relaxation, 2 runs (10 atoms, 361 k-points, spin-polarised, 5 steps): 12 to 14 s each on 16 vCPUs (AMD EPYC).", "Our DFT code, r²SCAN single point with band energies (10 atoms, 338 k-points, bands at 179 k-points): 9 s on 16 vCPUs (AMD EPYC).", "Our DFT code, r²SCAN single point with density of states (10 atoms, 169 k-points, 1,352-point k-mesh for the density of states): 14 s on 4 vCPUs (AMD EPYC).", "Our DFT code, r²SCAN+SOC single point with density of states (10 atoms, 169 k-points, 1,352-point k-mesh for the density of states): 15 s on 16 vCPUs (AMD EPYC).", "Together these used 39 vCPU-minutes."]}}